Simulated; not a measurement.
{"film": "HfSi", "face": "HfSi(210)", "precursor": "HfCl4", "co_reactants": ["SiH4", "H2"], "about": "A calculated cycle of thermal atomic layer deposition (ALD), in growth on one face of the film itself, so it says nothing of nucleation on another material. Its values are calculated, and use a measurement only where they say so. The precursor and the process may never have been tried, and volatility wasn't calculated. * marks an adsorbed species, (g) a gas and (s) a solid. Formulas show which atoms are joined, and no multiple bonds.", "caveat": "In rev-vdW-DF2's tests of this slab with Cl, CO and an adatom, a finer k-mesh than the energies' moved an energy of adsorption by up to 0.004 eV (0.2%), a wider cell (where the site was the same) by 0.009 eV (0.5%), and more held layers by 0.07 eV (4.1%), where the percentages are of those energies' mean size.", "series": ["Thermal ALD on HfSi(210) with SiH4 and then H2, in which the metal's precursor changes", "Thermal ALD on HfSi(210) from HfCl4, in which the co-reactant changes", "Thermal ALD from HfCl4 and SiH4 and then H2, in which the film or its face changes"], "conditions": "HfCl4 at 10 Pa for 2 s, then SiH4 at 100 Pa for 10 s, then H2 at 100 Pa for 10 s, each followed by 5 s in vacuum.", "method": {"slab": "The slab was cut from the crystal at rev-vdW-DF2's lattice (a = 6.878, b = 3.778, c = 5.234 Å), and is 6.0 Å thick, with its lowest 42% of atoms held and Si outermost. In rev-vdW-DF2 it had the lowest surface energy of 39 endings of 9 low-index faces that aren't polar, each in its smallest cell, at chemical potentials midway between those of the film's equilibria with its two neighbouring solids.", "dft": "Plane-wave PAW DFT in our DFT code. Each adsorbed fragment and each step was calculated alone on a slab about 11 to 14 Å wide. Learned potentials proposed poses and paths, and rev-vdW-DF2 gave the structures and the adsorbates' harmonic vibrations. r²SCAN+rVV10, optB88-vdW and RPBE are single points on those. optB88-vdW is close kin to rev-vdW-DF2, so their agreement shows little. RPBE has no dispersion, and can leave a molecule unbound on those structures, which acts as a false barrier to its landing, so its kinetics means little for bulky precursors.", "network": "The steps were listed by rule: the loss of each ligand, the scissions of small fragments, chosen transfers of H and of ligands, and the ways to volatile products. A step outside that list may be faster. A metal complex or silane that any of our cycles doses is taken only in the pose in which it lands, even where a step makes it on the face. Some have a form that is lower by 0.2 to about 2 eV, so such a step can be far too slow.", "rates": "Harmonic transition-state theory, on the adsorbates' own modes less a saddle's lowest, with those under 50 cm⁻¹ raised to that, and ideal gases with their full entropy. There's no tunnelling, and equivalent paths count once. Diffusion and a molecule's landing in its adsorbed state are assumed to have no barrier. An atom joins or leaves a solid, with no barrier, as a bare adatom. On a flat face a lone one usually lies well above the solid, so the last ligand may leave more easily at a real step or island. A metal atom can also do so with one of the face's O, as at a kink, and in a further run with one halogen. Either can give etching, which may or may not be real. Where DFT's layers of a compound film's own elements, or of Al or Zn, gather into islands, atoms also pass straight between those and the solids, which can speed etching as well as growth, though a step's values are a lone adatom's. Other atoms first have to leave theirs.", "simulation": "Our own mean-field rate equations, with 15 sites a nm² and nothing fitted to measurements, ran from the clean face for up to 100 cycles. Residues can go on building up for thousands, so even a growth that isn't marked as still changing may later fall, or stop. By-products never return, one with a metal, Si or B but no C or H leaves no faster than its vapour pressure in that functional allows (where it isn't also a reactant, and the calculated solids and 100 Pa of O2 can make it up; RPBE's is often many powers of ten above the others', and can give false etching), and the face keeps its structure. In a cycle, residues stay on top and block the face, and a solid that their chemical potentials favour is only noted. The precursor was also run by itself, on the steps that all its cycles on this face share, and once more with its metal's carbides, nitrides, oxides and phosphides free to grow and one atomic layer of the film within reach. Any carbon of its own can also become graphite, with no barrier, in a third such run, and in no other. In those three its own O, and its N except on a nitride, are crowded as its other fragments are. No other solid has a surface of its own, so the model can miss the growth of an oxide that ends a real window. The cycles ended sooner only where they repeated exactly, or were very slow to integrate. Any others are marked as still changing if their deposit varied by over 5% plus 0.005 atoms a nm² in the last 30, unless they swing. A swing's mean can depend on the time steps. The metal and each calculated compound of the film's two elements can grow, with no barrier to nucleation or to mixing, though a bare metal atom reaches a compound only through its pure solid, and one atomic layer of the earlier film can react in each cycle, or in the whole of a reactant's run by itself. Many windows rest on that depth. Si or B that nothing takes up stays adsorbed, so its dose limits itself by assumption. Bare foreign adatoms that are under 1e-20 a site name no solid, unless the face also holds islands of them, or bare carbon chains.", "crowding": "A fragment's binding weakens as in DFT's layers of it, or of one with the same two or more atoms other than H, and steeply beyond the densest, which a small cell can make too sharp for a large ligand. Any other, and NH3, is raised by the layer's spreading pressure times its van der Waals footprint, and if it's volatile by at most its binding. Any attraction in DFT's layers is left out, unless single atoms gather into islands. A gas with a calculated vapour pressure counts as volatile above 1e-4 Pa, a sharp switch that can itself start or stop the growth. Only this cycle's own layers lend their curves, so another cycle on this face may crowd the same fragment differently. A molecule that may lie on top of the layer takes almost no room, so one that evaporates slowly can pile up past a layer. A metal complex's saddle is raised as its reactants are, and any other by the mean of its two sides. There are no hydrogen bonds between unlike species, so NH3 and H2O are hindered too much. In 5678 of our rev-vdW-DF2 calculations of a fragment or a saddle in a layer of another, made after this rule was chosen, the mean rise was 0.52 eV, and 0.80 eV by this rule, whose mean error was 0.50 eV (77% of the rises' mean size). 40% of those layers were of O, CO, Cl or F, and 75% on pure metals. A full layer can jam, since a step's products need their whole size in it, which can give a false lack of growth. Growth can be very sensitive to those sizes: making one residue 7% smaller cut one cycle's a hundredfold, and giving fragments that differ only in H their own sizes, in place of one, moved some onsets by over 200 K, in several functionals alike. The model also assumes that H crowds only H, that bare metal atoms crowd only each other, that a co-reactant's own O, N, halogen, Si, B, Al or Zn species crowd only each other (but for O beside a halide or oxide precursor), and that all the rest crowd each other. In DFT's layers those groups do crowd each other. The assumption stands in for a real layer's defects and for reactions on top of it, so the groups' amounts can add up to more than a real face holds. One further run has a single group."}, "checks_against_measurements": ["This model missed our pass mark against published processes (70% of each outcome right, and temperatures within 50 K, better than guessing their median and 75% in order). So did an earlier version, whose cases guided its changes. It ran at its own doses, on flat faces, and is fitted to no case, but wasn't built blind to any. Growth counted, self-limited or not, at any temperature that the paper tried, unless one foreign solid stayed favoured. The figures are rev-vdW-DF2's. Its new cases are too few for a pass. Of 6 processes that grew the metal, it grew it in 3, but all of those are just old cases with one more dose. In 6 that grew an oxide or a nitride, it grew no metal, but nothing else either. For 7 precursors, its temperatures of decomposition were a mean 219 K from the published ones (42% of the absolute temperature; +162 K with its sign), or 120 K (23%; +40 K) if their carbon can become graphite, against 85 K for guessing their median. Many of the published ones are only upper bounds, and one is disputed. On the old cases, which are no test of the changes, it grew the metal in 19 of the 24 that did (RPBE in 4, and rev-vdW-DF2 in 2 if every adsorbate crowds every other), and wrongly in 3 of the 11 that didn't. It was off by 78 K (16%; +58 K) in 18 lowest reported temperatures of growth, against 47 K for guessing, and by 267 K (50%; +255 K) in 8 of decomposition, or 126 K (24%; +37 K) with graphite, against 86 K. Temperatures outside 50 to 650 °C count as those ends, and without graphite 9 of the 15 precursors didn't decompose below 650 °C. Most of the processes that grew the metal burn the ligands of Ru, Rh or Ir, and none confirms the model's growth from a chloride, or of a silicide or an aluminide.", "The model also missed our pass mark on published processes for Co, Cu, Ni, Pt, W and four nitrides, with no silicide or aluminide among them. They were listed beforehand, but the model was then changed after runs on closely related cycles, and a few weren't calculated. In rev-vdW-DF2 it grew the metal in 13 of 15 that did (7 if every adsorbate crowds every other, and 4 in RPBE), though two of those were only a Cu precursor's own decomposition. The count stayed at 13 until more of nitrogen's steps were added, which made it 14, but that came after these results had been seen, so the gain is no test. It grew the metal in just 2 of 12 more that had been set aside as poorer tests. It grew a conducting nitride in 2 of 10 that did, and only from 450 °C. Of 28 that gave an oxide, another nitride or nothing, it wrongly grew the conductor in 11 (4 with that crowding), and nothing in 14. With O₂ or O₃ as the only co-reactant, all 12 processes of Co, Cu, Ni and W really gave oxides, but it gave the metal in 7. It was off by a mean 122 K (23% of the absolute temperature; +89 K with its sign) in 11 lowest reported temperatures of growth, most of all on the nitrides, against 79 K for guessing their median. In 11 temperatures of decomposition, many only bounds and none on Cu or Ni, it was off by 264 K (51%; +264 K), or 135 K (26%; +84 K) with graphite, against 66 K. Those figures count as 650 °C the 2 that didn't grow below that, and the 7 that didn't decompose (1 with graphite).", "Against the tabulated enthalpies of 26 whole reactions of 12 precursors (halides, carbonyls and RuO₄), for each molecule of precursor, the mean absolute error was 1.57 eV (47% of the mean size) in rev-vdW-DF2, 1.59 (47%) in r²SCAN+rVV10, 1.94 (57%) in optB88-vdW and 1.76 (52%) in RPBE. Every one was too far uphill in every method, so the methods' spread doesn't show this error. VASP repeated three of them in all but RPBE, and was a further 0.05 to 0.36 eV uphill (2% to 13% of the error). In rev-vdW-DF2, 93 differences between them of over 0.3 eV (5.1 on average) were 15% off, and 95% had the right sign. So rev-vdW-DF2 missed our pass mark (0.5 eV and 15%). For 3 that burn two precursors' ligands, the mean absolute error was 5.53 eV (8.9% of the mean size) in rev-vdW-DF2, 4.46 (7.1%) in r²SCAN+rVV10, 5.67 (9.1%) in optB88-vdW and 4.88 (7.8%) in RPBE. So rev-vdW-DF2 missed our pass mark (the same).", "Against 15 barriers of small molecules on Ru, Rh, Ir and NiAl, derived from measurements (three are those of functionals that match molecular beams, one of them RPBE), the mean absolute error was 0.41 eV (46% of the mean size) in rev-vdW-DF2, 0.50 (55%) in r²SCAN+rVV10, 0.35 (39%) in optB88-vdW and 0.16 (18%) in RPBE. On average rev-vdW-DF2 put the 7 from the gas 0.56 eV (77%) too low, the 5 splittings on the surface 0.29 eV (31%) too low and the 3 recombinations 0.28 eV (22%) too high. In rev-vdW-DF2, 29 differences between them of over 0.2 eV (0.87 on average) were 58% off, and 86% had the right sign. So rev-vdW-DF2 missed our pass mark (0.2 eV and 25%, with differences under 50% off and 85% right in sign). RPBE met it. Trends between faces are barely tested. No measured case had a halogen, a precursor or a large ligand, or was on Mo or a silicide.", "Against 9 binding energies of H, O and small molecules on Ru, Rh and Ir, derived from measurements, the mean absolute error was 0.33 eV (29% of the mean size) in rev-vdW-DF2, 0.49 (43%) in r²SCAN+rVV10, 0.33 (29%) in optB88-vdW and 0.29 (25%) in RPBE. In rev-vdW-DF2, all of them were too strong. RPBE's error is mostly that of NH₃ and two alkanes, which it binds too weakly or not at all. In rev-vdW-DF2, 7 differences between them of over 0.2 eV (0.61 on average) were 25% off, and 100% had the right sign. So rev-vdW-DF2 missed our pass mark (0.2 eV and 25%, with differences under 50% off and 85% right in sign). Trends between faces are barely tested. No measured case had a halogen, a precursor or a large ligand, or was on Mo or a compound."], "this_network": {"fragments": 25, "steps": {"with a saddle": 30, "with no saddle on their lowest proposed path": 1, "with an estimated top": 1, "dropped, since a fragment of theirs falls apart by itself": 2, "left out for want of a value": 1}, "layers": 7, "left_out": ["SiCl* + H* → HCl* + Si*"]}, "how_steps_are_given": "Each functional's list is the reaction energy and the barrier (electronic, in eV), and log10 of the rate constant per second at 200, 300 and 400 °C. All are for the bare face, and count from reactants that lie apart, so crowding changes them. A rate is the constant times each reactant's coverage, and a landing's is for one site at its dose's pressure. The bonds and the prefactor are rev-vdW-DF2's, and the prefactor goes with the electronic barrier at 300 °C. The lists of fastest steps rank only scissions, chosen transfers and desorption, and not additions or most other reverse steps, which may be faster.", "cycle": {"simulation": "rev-vdW-DF2's at 550 °C", "outcome": "self-limited growth, off the film's composition", "its last cycle's balance for each Hf atom, to two figures, without traces but with side reactions, which an endless supply of gas can make huge": "HfCl4(g) + 2.7 SiH4(g) → HfSi2(s) + 0.61 SiCl2(g) + 0.085 SiH3Cl(g) + 3.9 H2(g) + 2.7 HCl(g)", "route": "One closed route along that cycle's net flows, for one unit of HfSi2. Others run beside it, so its net reaction needn't be the balance. On balance this route takes up no H2.", "net": {"reaction": "HfCl4(g) + 2 SiH4(g) → HfSi2(s) + 2 H2(g) + 4 HCl(g)", "electronic energy, and free energy at 200, 300 and 400 °C with each gas at 1 bar, in eV": {"rev-vdW-DF2": [3.43, 1.75, 1.42, 1.08], "r²SCAN+rVV10": [3.73, 2.05, 1.72, 1.38], "optB88-vdW": [4.03, 2.35, 2.02, 1.68], "RPBE": [3.96, 2.28, 1.95, 1.61]}, "agreement": "The functionals agree on the sign at 300 °C, where they differ by up to 0.60 eV, or 34% of its mean size."}, "doses": [{"dose": "HfCl4", "sum": "HfCl4(g) + Si* → HfSi(s) + 4 Cl*", "steps": [{"step": "HfCl4(g) → HfCl4*", "rev-vdW-DF2": [-2.69, 0.0, 3.7, 3.6, 3.6], "r²SCAN+rVV10": [-2.87, 0.0, 3.7, 3.6, 3.6], "optB88-vdW": [-2.71, 0.0, 3.7, 3.6, 3.6], "RPBE": [-1.09, 0.0, 3.7, 3.6, 3.6]}, {"step": "HfCl4* → HfCl3* + Cl*", "rev-vdW-DF2": [0.08, 0.4, 8.4, 9.2, 9.7], "r²SCAN+rVV10": [0.07, 0.42, 8.2, 9.0, 9.5], "optB88-vdW": [0.05, 0.38, 8.7, 9.4, 9.8], "RPBE": [-0.21, 0.44, 8.0, 8.8, 9.4], "bonds_at_the_saddle": "Hf–Cl 3.12 Å", "log10_prefactor": 12.7}, {"step": "HfCl3* → HfCl2* + Cl*", "rev-vdW-DF2": [0.56, 0.81, 3.7, 5.1, 6.2], "r²SCAN+rVV10": [0.69, 0.95, 2.1, 3.9, 5.1], "optB88-vdW": [0.57, 0.85, 3.2, 4.8, 5.9], "RPBE": [0.62, 1.06, 1.0, 3.0, 4.4], "bonds_at_the_saddle": "Hf–Cl 3.42 Å", "log10_prefactor": 12.3}, {"step": "HfCl2* → HfCl* + Cl*", "rev-vdW-DF2": [1.06, 1.35, -1.1, 1.4, 3.1], "r²SCAN+rVV10": [1.22, 1.5, -2.7, 0.1, 2.0], "optB88-vdW": [1.03, 1.35, -1.1, 1.4, 3.1], "RPBE": [0.99, 1.22, 0.3, 2.6, 4.2], "bonds_at_the_saddle": "Hf–Cl 3.23 Å", "log10_prefactor": 13.3}, {"step": "HfCl* → Hf* + Cl*", "rev-vdW-DF2": [0.97, 1.15, 0.5, 2.6, 4.1], "r²SCAN+rVV10": [1.14, 1.3, -1.2, 1.2, 2.9], "optB88-vdW": [0.94, 1.16, 0.4, 2.5, 4.0], "RPBE": [0.93, 1.25, -0.6, 1.7, 3.4], "bonds_at_the_saddle": "Hf–Cl 3.28 Å", "log10_prefactor": 12.7}, {"step": "Hf* → Hf(s)", "reaction_energy_eV": {"rev-vdW-DF2": -1.46, "r²SCAN+rVV10": -1.71, "optB88-vdW": -1.49, "RPBE": -1.51}}, {"step": "1/2 Hf(s) + Si* → 1/2 HfSi2(s)", "times": "2", "reaction_energy_eV": {"rev-vdW-DF2": -0.97, "r²SCAN+rVV10": -1.07, "optB88-vdW": -0.96, "RPBE": -0.96}}, {"step": "HfSi2(s) → HfSi(s) + Si*", "reaction_energy_eV": {"rev-vdW-DF2": 0.21, "r²SCAN+rVV10": 0.19, "optB88-vdW": 0.21, "RPBE": 0.19}}]}, {"dose": "SiH4", "sum": "HfSi(s) + 2 SiH4(g) → HfSi2(s) + 4 H2(g) + Si*", "steps": [{"step": "SiH4(g) → SiH4*", "times": "2", "rev-vdW-DF2": [-1.21, 0.0, 5.2, 5.1, 5.1], "r²SCAN+rVV10": [-1.31, 0.0, 5.2, 5.1, 5.1], "optB88-vdW": [-1.14, 0.0, 5.2, 5.1, 5.1], "RPBE": [-0.58, 0.0, 5.2, 5.1, 5.1]}, {"step": "SiH4* → SiH3* + H*", "times": "2", "rev-vdW-DF2": [-0.03, 0.19, 11.7, 11.9, 12.2], "r²SCAN+rVV10": [-0.05, 0.22, 11.4, 11.7, 12.0], "optB88-vdW": [0.04, 0.22, 11.4, 11.8, 12.0], "RPBE": [0.07, 0.23, 11.3, 11.7, 11.9], "bonds_at_the_saddle": "Si–H 1.89 Å", "log10_prefactor": 13.7}, {"step": "SiH3* → SiH2* + H*", "times": "2", "rev-vdW-DF2": [0.03, 0.23, 11.2, 11.6, 11.8], "r²SCAN+rVV10": [0.08, 0.27, 10.9, 11.3, 11.6], "optB88-vdW": [0.03, 0.26, 10.9, 11.3, 11.6], "RPBE": [0.07, 0.25, 11.0, 11.4, 11.6], "bonds_at_the_saddle": "Si–H 1.98 Å", "log10_prefactor": 13.6}, {"step": "SiH2* → SiH* + H*", "times": "2", "rev-vdW-DF2": [0.29, 0.57, 7.9, 8.9, 9.6], "r²SCAN+rVV10": [0.37, 0.62, 7.4, 8.5, 9.2], "optB88-vdW": [0.31, 0.6, 7.6, 8.6, 9.3], "RPBE": [0.38, 0.58, 7.8, 8.8, 9.5], "bonds_at_the_saddle": "Si–H 2.15 Å", "log10_prefactor": 13.9}, {"step": "SiH* → Si* + H*", "times": "2", "rev-vdW-DF2": [-0.11, 0.29, 10.8, 11.2, 11.5], "r²SCAN+rVV10": [-0.16, 0.29, 10.7, 11.1, 11.5], "optB88-vdW": [-0.02, 0.39, 9.7, 10.3, 10.8], "RPBE": [-0.07, 0.35, 10.1, 10.7, 11.1], "bonds_at_the_saddle": "Si–H 1.92 Å", "log10_prefactor": 13.7}, {"step": "HfSi(s) + Si* → HfSi2(s)", "reaction_energy_eV": {"rev-vdW-DF2": -0.21, "r²SCAN+rVV10": -0.19, "optB88-vdW": -0.21, "RPBE": -0.19}}, {"step": "2 H* → H2*", "times": "4", "rev-vdW-DF2": [0.09, 0.67, 6.5, 7.7, 8.6], "r²SCAN+rVV10": [0.1, 0.71, 6.1, 7.4, 8.3], "optB88-vdW": [0.05, 0.66, 6.6, 7.8, 8.6], "RPBE": [-0.03, 0.62, 7.1, 8.2, 9.0], "bonds_at_the_saddle": "H–H 1.29 Å", "log10_prefactor": 13.6}, {"step": "H2* → H2(g)", "times": "4", "rev-vdW-DF2": [0.38, 0.38, 11.0, 11.6, 11.9], "r²SCAN+rVV10": [0.44, 0.44, 10.4, 11.1, 11.5], "optB88-vdW": [0.37, 0.37, 11.2, 11.7, 12.1], "RPBE": [0.18, 0.18, 13.0, 13.1, 13.1], "log10_prefactor": 14.9}]}, {"dose": "H2", "sum": "2 H2(g) + 4 Cl* → 4 HCl(g)", "steps": [{"step": "H2(g) → H2*", "times": "2", "rev-vdW-DF2": [-0.38, 0.0, 5.8, 5.7, 5.7], "r²SCAN+rVV10": [-0.44, 0.0, 5.8, 5.7, 5.7], "optB88-vdW": [-0.37, 0.0, 5.8, 5.7, 5.7], "RPBE": [-0.18, 0.0, 5.5, 5.4, 5.4]}, {"step": "H2* → 2 H*", "times": "2", "rev-vdW-DF2": [-0.09, 0.58, 7.4, 8.3, 8.9], "r²SCAN+rVV10": [-0.1, 0.61, 7.2, 8.1, 8.7], "optB88-vdW": [-0.05, 0.62, 7.1, 8.0, 8.7], "RPBE": [0.03, 0.65, 6.7, 7.7, 8.4], "bonds_at_the_saddle": "H–H 1.29 Å", "log10_prefactor": 13.4}, {"step": "Cl* + H* → HCl(g)", "times": "4", "note": "No minimum was found for HCl*, whose pieces stand for it.", "rev-vdW-DF2": [1.99, 1.99, -5.9, -2.2, 0.3], "r²SCAN+rVV10": [2.1, 2.1, -7.0, -3.1, -0.4], "optB88-vdW": [2.07, 2.07, -6.7, -2.9, -0.2], "RPBE": [1.53, 1.53, -0.9, 1.9, 3.8], "log10_prefactor": 15.3}]}]}, "competing_reactions": {"fastest_steps_of_each_reactant_and_ligand": {"HfCl4*": [{"step": "HfCl4* → HfCl3* + Cl*", "values": "as above"}, {"step": "HfCl4* + SiH3* → HfCl3* + SiH3Cl*", "rev-vdW-DF2": [0.5, 0.88, 3.3, 5.0, 6.2], "r²SCAN+rVV10": [0.53, 1.01, 2.0, 3.9, 5.3], "optB88-vdW": [0.53, 0.82, 4.0, 5.5, 6.6], "RPBE": [0.3, 1.02, 1.9, 3.8, 5.2], "bonds_at_the_saddle": "Hf–Cl 3.21 Å, Cl–Si 3.08 Å", "log10_prefactor": 12.8}, {"step": "HfCl4* + Si* → HfCl3* + SiCl*", "rev-vdW-DF2": [0.54, -3.3, -0.5, 1.4], "r²SCAN+rVV10": [0.65, 1.63, -4.8, -1.8, 0.3], "optB88-vdW": [0.49, 1.49, -3.3, -0.6, 1.4], "RPBE": [0.34, 1.53, -3.7, -0.9, 1.1], "bonds_at_the_saddle": "Hf–Cl 3.77 Å, Cl–Si 2.15 Å", "log10_prefactor": 12.5}, {"step": "HfCl4* → HfCl4(g)", "rev-vdW-DF2": [2.69, 2.69, -10.3, -5.5, -2.2], "r²SCAN+rVV10": [2.87, 2.87, -12.2, -7.1, -3.5], "optB88-vdW": [2.71, 2.71, -10.5, -5.6, -2.3], "RPBE": [1.09, 1.09, 6.8, 8.6, 9.8], "log10_prefactor": 18.2}], "SiH4*": [{"step": "SiH4* → SiH3* + H*", "values": "as above"}, {"step": "SiH4* → SiH4(g)", "rev-vdW-DF2": [1.21, 1.21, 3.8, 5.9, 7.4], "r²SCAN+rVV10": [1.31, 1.31, 2.8, 5.1, 6.7], "optB88-vdW": [1.14, 1.14, 4.6, 6.6, 8.0], "RPBE": [0.58, 0.58, 10.5, 11.5, 12.1], "log10_prefactor": 16.6}, {"step": "SiH4* + Cl* → SiH3* + Cl* + H*", "note": "Its top isn't a converged saddle, but is held where a learned potential's was. No minimum was found for HCl*, whose pieces stand for it.", "rev-vdW-DF2": [-0.03, 1.96, -6.7, -3.2, -0.7], "r²SCAN+rVV10": [-0.05, 2.1, -8.3, -4.4, -1.7], "optB88-vdW": [0.04, 2.04, -7.6, -3.9, -1.3], "RPBE": [0.07, 2.02, -7.5, -3.8, -1.2], "log10_prefactor": 14.0}], "H2*": [{"step": "H2* → H2(g)", "values": "as above"}, {"step": "H2* → 2 H*", "values": "as above"}, {"step": "H2* + Cl* → Cl* + 2 H*", "note": "No minimum was found for HCl*, whose pieces stand for it.", "rev-vdW-DF2": [-0.09, 1.49, -2.6, 0.1, 1.9], "r²SCAN+rVV10": [-0.1, 1.54, -3.1, -0.3, 1.6], "optB88-vdW": [-0.05, 1.58, -3.6, -0.7, 1.3], "RPBE": [0.03, 1.55, -3.2, -0.5, 1.5], "bonds_at_the_saddle": "H–H 1.56 Å, H–Cl 1.34 Å", "log10_prefactor": 13.2}]}, "the_precursor_alone": {"about": "One dose and purge of the precursor on the clean face at 400 °C, in rev-vdW-DF2's simulation.", "gases_given_off_less_taken_up_per_nm2": {"HfCl4(g)": -1.1}, "left_on_each_nm2": {"Cl*": 0.98, "HfCl3*": 0.97, "HfCl4*": 0.098, "Si*": 0.06}, "one_of_its_routes": "HfCl4(g) → HfCl3* + Cl*", "steps": [{"step": "HfCl4(g) → HfCl4*", "values": "as above"}, {"step": "HfCl4* → HfCl3* + Cl*", "values": "as above"}]}, "by_thermodynamics": {"about": "Each reactant's most favourable overall reaction by itself or with the film, whatever its rate, among the calculated solids and this network's gases, by rev-vdW-DF2's free energy at 300 °C.", "HfCl4": "none", "SiH4": {"reaction": "HfSi(s) + SiH4(g) → HfSi2(s) + 2 H2(g)", "electronic energy, and free energy at 200, 300 and 400 °C with each gas at 1 bar, in eV": {"rev-vdW-DF2": [-0.3, -0.83, -0.92, -1.03], "r²SCAN+rVV10": [-0.18, -0.71, -0.81, -0.91], "optB88-vdW": [-0.16, -0.69, -0.79, -0.89], "RPBE": [-0.02, -0.55, -0.64, -0.74]}, "agreement": "The functionals agree on the sign at 300 °C, where they differ by up to 0.28 eV, or 35% of its mean size."}, "H2": "none"}, "decomposition_in_the_gas": {"method": "Single points in Gaussian bases in our DFT code, on PBE0-D3(BJ) structures, for the single steps that a search with the learned potential OrbMol-v2 found likeliest. Saddles have transition-state theory's rates, and bonds that break without one a ceiling, from rejoining at every collision. The rates are for 10 Pa of the vapour in 100 Pa of N2, and are forward ones alone, so less is lost where the products rejoin. Surfaces, chains and routes of several steps aren't counted, and can be far faster. Against 5 measured rates of silanes' and aluminium alkyls' eliminations at high pressure, the rates were off by a mean factor of 18.1 in ωB97M-V, 19.8 in PBE0-D3(BJ) and 86.0 in r²SCAN-D4. As free-energy barriers, in ωB97M-V, 8 differences between them of over 0.2 eV (0.68 on average) were 29% off, and 100% had the right sign. So ωB97M-V missed our pass mark (tenfold, with differences under 50% off and 85% right in sign). No transition metal's rate was checked, nor the slowing at low pressure. These rates aren't in the simulation.", "HfCl4": {"fastest_at_400_°C": "HfCl4 → HfCl3 + Cl", "log10 of a ceiling on the calculated channels' forward rate per second at 200, 300 and 400 °C": {"ωB97M-V": [-38.3, -28.7, -22.1], "PBE0-D3(BJ)": [-37.9, -28.4, -21.9], "r²SCAN-D4": [-38.5, -28.9, -22.3], "ωB97M(2)": [-38.2, -28.6, -22.1], "CCSD(T)": [-38.0, -28.5, -22.0]}}, "SiH4": {"fastest_at_400_°C": "SiH4 → SiH2 + H2", "doubts": ["This molecule is one of the check's. At 837 °C and high pressure, ωB97M-V's rate for single molecules is 7.4 times too slow."], "log10 of the calculated channels' forward rate per second at 200, 300 and 400 °C": {"ωB97M-V": [-13.9, -9.4, -6.3], "PBE0-D3(BJ)": [-14.8, -10.2, -6.9], "r²SCAN-D4": [-15.2, -10.5, -7.2], "ωB97M(2)": [-14.9, -10.2, -7.0], "CCSD(T)": [-14.4, -9.8, -6.7]}}, "H2": {"fastest_at_400_°C": "H2 → 2 H", "log10 of a ceiling on the calculated channels' forward rate per second at 200, 300 and 400 °C": {"ωB97M-V": [-39.8, -31.6, -25.8], "PBE0-D3(BJ)": [-38.0, -30.1, -24.5], "r²SCAN-D4": [-39.4, -31.3, -25.6], "ωB97M(2)": [-39.8, -31.6, -25.8], "CCSD(T)": [-40.2, -31.9, -26.1]}}}}, "simulated_growth": {"about": "Simulated every 25 °C. Growth is the metal's atoms a nm² in the last cycle, and counts from 0.15. It's unlimited, as in chemical vapour deposition, if it's over 30 or if a dose of the precursor by itself still deposits over a quarter as much after 200 to 1,900 s of it, on the shared steps, which lack any traps or routes that this cycle's add. That deposit may then still be changing, by tenfold or more. What one reactant deposits otherwise is named at about that share, and etching is a net loss of the metal. Such rates assume an endless supply of gas. Self-limited growth needn't be saturated, since the cycle may clear the residues that stop a reactant by itself. A window is where growth is self-limited, the metal's share of the deposit is within 9 at.% of the film's, the precursor doesn't go on depositing with its residues, and no foreign solid is named. One is named only if it's favoured at the end of every dose (in unlimited growth, of the precursor's), among the elements and the incomplete set of compounds, nearly all binary, that were calculated. The face also has to hold over one atom a nm² of each of its foreign elements, even if only in whole ligands, so a solid may be favoured within a window too. Of several, the one that gains most for each of its atoms is named, though another may be more stable. All four functionals put every checked deposition from a halide, a carbonyl or RuO4 too far uphill, by about half of its enthalpy's mean size, so a lack of growth, or etching, may be false even where they agree.", "rev-vdW-DF2": {"outcomes": {"50 to 525 °C": "no growth of HfSi", "550 to 650 °C": "self-limited growth, off the film's composition"}, "°C": [100, 150, 200, 250, 300, 350, 400], "Hf in a cycle": [0, 0, 0, 0, 0, 0, 0], "Si in a cycle": [0, 0, 0, 0, 0, 0, 0.0063], "Hf from the precursor alone": [0, 0, 0, 0, 0, 0, 0], "at_400_°C_where_the_cycles_give_no_growth": {"left_on_each_nm2": {"Si*": 15, "HfCl3*": 1.6}, "most_limiting_step": "HfCl* → Hf* + Cl*, in the dose and purge of H2. Its barrier on the bare face is 1.15 eV. Made ten times faster both ways, it raises the growth a few cycles later from 0.0032 to 0.0099, the most of 11 tried that pile up no residue. Over the last 20 of 200 more cycles the mean growth is 0.0069 with that haste, and 0.0032 without. It makes a bare adatom, which real growth may not need."}}, "r²SCAN+rVV10": {"outcomes": {"50 to 650 °C": "no growth of HfSi"}, "°C": [100, 150, 200, 250, 300, 350, 400], "Hf in a cycle": [0, 0, 0, 0, 0, 0, 0], "Si in a cycle": [0, 0, 0, 0, 0, 0, 0], "Hf from the precursor alone": [0, 0, 0, 0, 0, 0, 0], "at_400_°C_where_the_cycles_give_no_growth": {"left_on_each_nm2": {"Si*": 15, "HfCl3*": 2.7}, "most_limiting_step": "HfCl4* → HfCl4(g), in the dose and purge of SiH4. Its barrier on the bare face is 2.87 eV. Made ten times faster both ways, it raises the growth a few cycles later from 4.8e-06 to 0.00085, the most of 2 tried that pile up no residue. Over the last 20 of 200 more cycles the mean growth is 0.00019 with that haste, and 3.3e-05 without."}}, "optB88-vdW": {"outcomes": {"50 to 525 °C": "no growth of HfSi", "550 to 650 °C": "self-limited growth, off the film's composition"}, "°C": [100, 150, 200, 250, 300, 350, 400], "Hf in a cycle": [0, 0, 0, 0, 0, 0, 0], "Si in a cycle": [0, 0, 0, 0, 0, 0, 0], "Hf from the precursor alone": [0, 0, 0, 0, 0, 0, 0], "at_400_°C_where_the_cycles_give_no_growth": {"left_on_each_nm2": {"Si*": 15, "HfCl3*": 1.7, "Cl*": 0.095}, "most_limiting_step": "HfCl4* → HfCl4(g), in the dose and purge of SiH4. Its barrier on the bare face is 2.71 eV. Made ten times faster both ways, it raises the growth a few cycles later from 0.0011 to 0.0089, the most of 2 tried that pile up no residue. Over the last 20 of 200 more cycles the mean growth is 0.0031 with that haste, and 0.0014 without."}}, "RPBE": {"outcomes": {"50 to 650 °C": "no growth of HfSi"}, "°C": [100, 150, 200, 250, 300, 350, 400], "Hf in a cycle": [0, 0, 0, 0, 0, 0, 0], "Si in a cycle": [0, 0, 0, 0, 0, 0, 0], "Hf from the precursor alone": [0, 0, 0, 0, 0, 0, 0], "at_400_°C_where_the_cycles_give_no_growth": {"left_on_each_nm2": {"Si*": 15}, "most_limiting_step": "HfCl* → Hf* + Cl*, in the dose and purge of HfCl4. Its barrier on the bare face is 1.25 eV. Made ten times faster both ways, it raises the growth a few cycles later from 1.4e-05 to 0.00014, the most of 11 tried that pile up no residue. Over the last 20 of 200 more cycles the mean growth is 0.00014 with that haste, and 1.4e-05 without. It makes a bare adatom, which real growth may not need."}}, "rev-vdW-DF2, if every adsorbate crowds every other": {"50 to 650 °C": "no growth of HfSi"}, "rev-vdW-DF2, if a metal atom can join or leave the film with one halogen, as at a kink": {"50 to 375 °C": "no growth of HfSi", "400 to 650 °C": "self-limited growth, off the film's composition"}}, "one_simulated_cycle": {"about": "Cycle 4 of rev-vdW-DF2's simulation at 550 °C, on each nm². Only the largest amounts are given.", "doses": [{"dose": "HfCl4", "gases_given_off_less_taken_up": {"HfCl4(g)": -0.22, "SiCl2(g)": 0.11, "HfCl3(g)": 0.0075}, "left_after_its_purge": {"Si*": 15, "Cl*": 0.5}, "change_in_solids": {"HfSi(s)": 0.31, "HfSi2(s)": -0.19}}, {"dose": "SiH4", "gases_given_off_less_taken_up": {"H2(g)": 0.98, "SiH4(g)": -0.5, "HfCl4(g)": 0.027, "SiH3Cl(g)": 0.016}, "left_after_its_purge": {"Si*": 15, "Cl*": 0.51}, "change_in_solids": {"HfSi2(s)": 0.37, "HfSi(s)": -0.31}}, {"dose": "H2", "gases_given_off_less_taken_up": {"HCl(g)": 0.5, "H2(g)": -0.25}, "left_after_its_purge": {"Si*": 15}, "change_in_solids": {}}]}, "simulated_window_up_to_400_°C": {"rev-vdW-DF2": "none", "r²SCAN+rVV10": "none", "optB88-vdW": "none", "RPBE": "none", "agreement": "No functional has one.", "rev-vdW-DF2, if every adsorbate crowds every other": "none", "rev-vdW-DF2, if the steps whose tops weren't found have no barrier": "none", "rev-vdW-DF2, if a metal atom can join or leave the film with one halogen, as at a kink": "none"}}